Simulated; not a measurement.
{"formula": "MgB4", "space_group": "Pnma", "property": "relaxed structure and ground state", "method": {"name": "AM05", "program": "VASP 6.6.1", "in_general": "The crystal is relaxed with density functional theory in VASP, a plane-wave PAW code, using AM05, a GGA functional, with spin. DFT starts from a learned potential's guess (PET-MAD or PET-OMat) where that lies near the starting structure, and from the starting structure too where the guess goes far. A few collinear magnetic orders are tried wherever a moment survives, and the relaxation keeps the starting symmetry unless such an order lowers it. All this is at 0 K, for perfectly ordered crystals, without zero-point energy, spin–orbit coupling, a Hubbard U or long-range dispersion forces. VASP gives the energies, forces and stresses, and our own optimiser moves the atoms and the cell, with the stress corrected for the finite cutoff."}, "structure": {"cell": {"a": 5.422, "b": 4.378, "c": 7.431}, "sites": [["Mg", "4c", 0.0509, 0.25, 0.138], ["B", "4c", 0.055, 0.25, 0.6457], ["B", "4c", 0.2224, 0.25, 0.845], ["B", "8d", 0.1329, 0.0578, 0.4368]], "relaxed_in": "AM05", "starting_structure": "a measured one from the Crystallography Open Database", "before_relaxation": {"space_group": "Pnma", "cell": {"a": 5.464, "b": 4.428, "c": 7.472}, "sites": [["Mg", "4c", 0.051, 0.25, 0.136], ["B", "4c", 0.059, 0.25, 0.646], ["B", "4c", 0.225, 0.25, 0.843], ["B", "8d", 0.13, 0.058, 0.434]]}}, "values": {"volume_Å3_per_atom": 8.82, "density_g_per_cm3": 2.54, "formation_energy_eV_per_atom": -0.121, "band_gap_eV": 0.35, "least_direct_gap_eV": 0.79, "magnetic_order": "none"}, "measured": ["Measured at an unlisted temperature: a = 5.464 Å, b = 4.428 Å and c = 7.472 Å (Comptes Rendus Hebdomadaires des Seances de l'Academie des Sciences, Serie C, Sciences Chimiques 275, 41, 1972; COD 1511477). The relaxed volume is 2.4% smaller. In the measured cell, the relaxed fractional coordinates put every atom within 0.03 Å of its measured place."], "notes_on_the_results": {"notes": ["Relaxed MgB₄: space group Pnma, 20 atoms in the primitive cell, 8.82 Å³ per atom, 2.54 g/cm³", "Neighbours: Mg has 11 B at 2.37 to 2.78 Å [2 more B at 2.94 Å]. B1 has 6 B (1 at 1.74, 3 at 1.80 and 2 at 1.82 Å) and 2 Mg at 2.78 Å. B2 has 4 B (2 at 1.70, 1 at 1.74 and 1 at 1.80 Å) and 3 Mg (1 at 2.37 and 2 at 2.65 Å). B3 has 5 B at 1.68 to 1.82 Å and 3 Mg (1 at 2.42, 1 at 2.48 and 1 at 2.64 Å). The shortest Mg–Mg distance is 3.05 Å.", "Formation energy: −0.121 eV per atom, from hcp Mg (space group P6_3/mmc) and α-rhombohedral B (space group R-3m).", "Magnetism: no moments survive from a start with parallel spins.", "Band gap (AM05): 0.35 eV, indirect, from Γ to a point near k = (0.32, 0, 0.46). The least direct gap is 0.79 eV, at a point near k = (0, 0, 0.19). Here k is in the reciprocal axes of the conventional cell."]}, "run_times": {"this_calculation": ["VASP, AM05 single point, 2 runs (20 atoms): 30 s (36 k-points, spin-polarised, light settings) and 31 s (120 k-points) on 32 vCPUs (AMD EPYC).", "The learned potential PET-OMat, finite-difference Hessian to precondition DFT's relaxation (20 atoms): 11 s on 4 vCPUs (Intel Xeon).", "VASP, AM05 relaxation (20 atoms, 72 k-points, 5 steps): 1.9 min on 32 vCPUs (AMD EPYC).", "VASP, AM05 single point with band energies (20 atoms, 120 k-points, bands at 172 k-points): 76 s on 32 vCPUs (AMD EPYC).", "Together these used 2.3 vCPU-hours."]}}